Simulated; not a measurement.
{"formula": "C8H20N6NiS2", "space_group": "P-1", "property": "effective masses", "method": {"name": "r²SCAN+rVV10 without spin–orbit coupling or phonons, as the bare bands' conductivity masses, averaged over each edge's carriers at 300 K", "program": "The DFT code and BoltzTraP2 26.3.1"}, "notes": ["A carrier's mass is the harmonic mean over directions.", "The distance to the next band is the least at one k-point, among the states within 0.1 eV of the edge.", "A density-of-states mass gives the effective density of states at 300 K, and can lie under the conductivity mass where a band isn't parabolic.", "Values are capped at 50 mₑ. A heavier mass is only rough, and the interpolation's noise can make it far too light.", "Coordinates of k are in the reciprocal axes of the conventional cell."], "caution": "Some of these results are doubtful; see the notes after them.", "structure": {"cell": {"a": 5.578, "b": 7.397, "c": 7.882, "alpha": 90.24, "beta": 93.1, "gamma": 95.39}, "sites": [["Ni", "1a", 0, 0, 0], ["C", "2i", 0.1161, 0.1432, 0.684], ["C", "2i", 0.1691, 0.6922, 0.1713], ["C", "2i", 0.3266, 0.6171, 0.6731], ["C", "2i", 0.3606, 0.1275, 0.273], ["N", "2i", 0.0944, 0.8749, 0.2077], ["N", "2i", 0.2914, 0.9619, 0.3159], ["N", "2i", 0.4823, 0.7716, 0.6193], ["H", "2i", 0.0182, 0.6067, 0.112], ["H", "2i", 0.0664, 0.2119, 0.5665], ["H", "2i", 0.1643, 0.0084, 0.6533], ["H", "2i", 0.1618, 0.657, 0.7271], ["H", "2i", 0.2271, 0.6312, 0.2909], ["H", "2i", 0.2683, 0.2194, 0.7517], ["H", "2i", 0.2771, 0.5268, 0.5642], ["H", "2i", 0.3181, 0.7059, 0.087], ["H", "2i", 0.4206, 0.8394, 0.5144], ["H", "2i", 0.4223, 0.5411, 0.769], ["S", "2i", 0.2489, 0.225, 0.0879]], "relaxed_in": "r²SCAN+rVV10", "starting_structure": "a measured one from the Crystallography Open Database"}, "values": {"electron_mass_mₑ": 4.4, "electron_masses_by_direction_mₑ": {"at 2° from [101]": 2.2, "at 8° from the normal to the ac plane": 4.7, "at 20° from [10−1]": 40}, "electron_density_of_states_mass_mₑ": 7.4, "effective_density_of_conduction_states_at_300_K_per_cm3": 5.1e+20, "conduction_bottom_at": "near k = (−0.28, 0.12, 0.28)", "distance_to_the_next_conduction_band_eV": 1.81, "hole_mass_mₑ": 19, "hole_masses_by_direction_mₑ": {"at 7° from a": 8.3, "at 6° from [011]": 47, "at 8° from [01−1]": "over 50"}, "hole_density_of_states_mass_mₑ": 15, "effective_density_of_valence_states_at_300_K_per_cm3": 1.4e+21, "valence_top_at": "zone-boundary point k = (0, 0.5, 0)", "distance_to_the_next_valence_band_eV": 0.21}, "ground_state": {"method": "r²SCAN+rVV10", "program": "dft", "energy_above_hull_meV_per_atom": 200, "magnetic_order": "none"}, "notes_on_the_results": {"notes": ["Holes, whose edge lies at the zone-boundary point k = (0, 0.5, 0): 8.35 mₑ at 7° from a, 46.8 at 6° from [011] and 56 at 8° from [01−1], with a harmonic mean of 18.9. Their density-of-states mass, with all bands and valleys, is 14.9 mₑ. At the edge's own wavevector, the next band lies 0.32 eV lower. Among the states within 0.1 eV of the edge, that vertical distance falls to about 0.21 eV.", "HSE06 puts the conduction bottom at Γ, so the electrons' masses may differ from these.", "HSE06 puts the valence top at Γ, so the holes' masses may differ from these.", "The gap of these bands, 1.74 eV, is well under HSE06's with spin–orbit coupling, 3.61, so their edges may be other states than the real ones, or have other shapes.", "The remaining notes are on the crystal's structure and ground state.", "Its volume ends 6% smaller than in the measured structure from which it began. The calculation leaves out thermal and zero-point expansion.", "In our tests on crystals of molecules, so narrow a gap in r²SCAN+rVV10 was typically 40 to 50% narrower than HSE06's."], "on_the_method": {"known_error": "We have no test on crystals of molecules or on bands as narrow as its electrons' and holes', whose masses depend strongly on the functional, and whose real carriers often hop as small polarons."}}, "run_times": {"this_property": ["r²SCAN+rVV10 single point with band energies, 6 runs (37 atoms, 36 k-points): from 8 s (bands at 2 k-points) to 23 s (bands at 320 k-points) on 16 vCPUs (AMD EPYC), summing to 95 s.", "BoltzTraP2, band interpolation and Boltzmann transport (37 atoms, 3 bands, 476 irreducible k-points): 8 s on 4 vCPUs (AMD EPYC).", "Together these used 26 vCPU-minutes."]}}